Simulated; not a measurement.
{"formula": "CuInSe2", "space_group": "I-42d", "property": "relaxed structure and ground state", "method": {"name": "r²SCAN+D3", "program": "dft", "in_general": "The crystal is relaxed with density functional theory in a plane-wave PAW code, using r²SCAN+D3, with spin. That is r²SCAN, a meta-GGA functional, with the D3(BJ) correction for dispersion forces. DFT starts from a learned potential's guess (PET-MAD or PET-OMat) where that lies near the starting structure, and from the starting structure too where the guess goes far. A few collinear magnetic orders are tried wherever a moment survives, and the relaxation keeps the starting symmetry unless such an order lowers it. All this is at 0 K, for perfectly ordered crystals, without zero-point energy, spin–orbit coupling or a Hubbard U. D3 adds an attraction between pairs of atoms, whose strength goes by their elements and their numbers of neighbours. It is used with Becke–Johnson damping and without its three-body term. D4 has one, but its pair terms differ too, since they depend on charges and have other fitted numbers. In the binding between layers, chains or molecules, that difference outweighed the triples in about half of 38 crystals that we compared. For some elements the pairs' strength can change abruptly with the number of neighbours, which put steps of up to 75 meV per atom in the energies of their measured crystals as we scaled the cells. Such steps turned up with Cr, Mn, Fe, Co, Ni, Ge, Mo, Tc, Ru, Pd, In, Sn, W, Re, Tl and Pb, though seldom with some of them."}, "notes": ["The dispersion term of r²SCAN+D3 can change abruptly with an atom's number of neighbours. As we scaled measured crystals' cells, this put steps of up to 5 meV per atom in the energies of some with In. We didn't check this crystal or its elements' references for such a step. One could make its cell and energy wrong."], "structure": {"cell": {"a": 5.771, "c": 11.609}, "sites": [["Cu", "4a", 0, 0, 0], ["In", "4b", 0, 0, 0.5], ["Se", "8d", 0.2198, 0.25, 0.125]], "relaxed_in": "r²SCAN+D3", "starting_structure": "a measured one from the Crystallography Open Database", "before_relaxation": {"space_group": "I-42d", "cell": {"a": 5.784, "c": 11.621}, "sites": [["Cu", "4a", 0, 0, 0], ["In", "4b", 0, 0, 0.5], ["Se", "8d", 0.2274, 0.25, 0.125]]}}, "values": {"volume_Å3_per_atom": 24.16, "density_g_per_cm3": 5.78, "formation_energy_eV_per_atom": -0.534, "band_gap_eV": 0.08, "least_direct_gap_eV": 0.08, "magnetic_order": "none"}, "measured": ["Measured at 293 K: a = 5.784 Å and c = 11.621 Å (Souilah et al., Journal of Solid State Chemistry, 2010; COD 1563481). The relaxed volume is 0.6% smaller. In the measured cell, the relaxed fractional coordinates put every atom within 0.05 Å of its measured place."], "notes_on_the_results": {"notes": ["Relaxed CuInSe₂: space group I-42d, 8 atoms in the primitive cell, 24.16 Å³ per atom, 5.78 g/cm³", "Neighbours: Cu has 4 Se at 2.41 Å [CuSe₄ tetrahedron]. In has 4 Se at 2.61 Å [InSe₄ tetrahedron]. Se has 2 Cu at 2.41 Å and 2 In at 2.61 Å.", "Formation energy: −0.534 eV per atom, from fcc Cu (space group Fm-3m), fcc In (space group Fm-3m, not its usual form) and trigonal Se (space group P3_121).", "Magnetism: no moments. No lower state came from starting with parallel spins.", "Band gap (r²SCAN+D3): 0.08 eV, direct, at Γ."]}, "run_times": {"this_calculation": ["r²SCAN+D3 single point, 5 runs (8 atoms): from 8 s (200 k-points, light settings) to 44 s (200 k-points, spin-polarised, light settings) on 4 vCPUs (Intel Xeon), summing to 2.3 min.", "r²SCAN+D3 relaxation (8 atoms, 200 k-points, 5 steps): 67 s on 4 vCPUs (Intel Xeon).", "r²SCAN+D3 single point with band energies, 3 runs (8 atoms, 245 k-points): from 12 s (bands at 3 k-points) to 35 s (bands at 105 k-points) on 4 vCPUs (Intel Xeon), summing to 60 s.", "s-dftd3, D3 dispersion energies at several volumes (8 atoms): 1 s on 4 vCPUs (AMD EPYC).", "Together these used 18 vCPU-minutes."]}}